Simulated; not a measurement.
{"formula": "Fe3Al2Ge3", "space_group": "P-1", "property": "band gap", "method": {"name": "HSE06, without phonons or spin–orbit coupling", "program": "dft", "known_error": "In our tests HSE06 closed several narrow gaps, of up to 0.3 eV, and an optical one of 0.75 eV. A zero can also be false where the real crystal has a lower symmetry."}, "notes": ["The remaining notes are on the crystal's structure and ground state.", "r²SCAN puts the magnetic metals Cr, Fe and Co too low in energy beside many of their compounds, so one that has been made can seem unstable, most of all where that element is among its competing phases.", "r²SCAN can give a metal moments that are too large, or that the real one lacks, and can choose the wrong order."], "caution": "Some of these results are doubtful; see the notes after them.", "structure": {"cell": {"a": 4.775, "b": 6.446, "c": 7.726, "alpha": 101.56, "beta": 106.86, "gamma": 100.73}, "sites": [["Fe", "2i", 0.0368, 0.2989, 0.415], ["Fe", "2i", 0.1335, 0.3215, 0.0524], ["Fe", "2i", 0.3586, 0.0198, 0.2275], ["Al", "2i", 0.0533, 0.6412, 0.2671], ["Al", "2i", 0.4084, 0.6708, 0.0491], ["Ge", "2i", 0.1821, 0.9779, 0.8848], ["Ge", "2i", 0.2745, 0.0406, 0.529], ["Ge", "2i", 0.4574, 0.5891, 0.6586]], "relaxed_in": "r²SCAN", "starting_structure": "a guess, made by putting other elements into another crystal's structure, and relaxing or resizing it with learned potentials"}, "values": {"band_gap_eV": 0.0}, "ground_state": {"method": "r²SCAN", "program": "dft", "energy_above_hull_meV_per_atom": 111, "band_gap_eV": 0.0, "magnetic_order": "antiferromagnetic"}, "notes_on_the_results": {"notes": ["The bands touch, cross or nearly do, so any gap is under 0.05 eV.", "The band edges aren't followed once the gap has closed, so how far the bands overlap or have crossed is unknown.", "The moments change markedly in HSE06: one on Fe is 2.18 μB, against 1.36 μB in r²SCAN.", "The remaining notes are on the crystal's structure and ground state.", "Against the structure on which the magnetic orders were first compared, the lowest one's relaxation strains the crystal by up to 1.4% and shifts atoms by up to 0.04 Å."]}, "run_times": {"this_property": ["HSE06 single point with band energies (32 atoms, 40 k-points, bands at 7 k-points, spin-polarised): 3.1 min on 32 vCPUs (AMD EPYC).", "HSE06 single point (32 atoms, 40 k-points, spin-polarised): 29 min on 32 vCPUs (AMD EPYC).", "Together these used 17 vCPU-hours."]}}